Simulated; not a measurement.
{"formula": "MgTi2O5", "space_group": "C2/c", "property": "band gap", "method": {"name": "HSE06, without phonons or spin–orbit coupling, but for the values that name the coupling", "program": "dft"}, "notes": ["HSE06's band edges were sought on its k-mesh, at points where the ground state's bands lie at or near their edges, and where its own levels pointed to a narrower gap. So a place that symmetry doesn't fix is usually taken from those bands, and is only rough.", "Coordinates of k are in the reciprocal axes of the conventional cell."], "values": {"band_gap_eV": 4.35, "gap_type": "indirect", "valence_top_at": "near k = (0.89, 0, −0.6)", "conduction_bottom_at": "zone-boundary point k = (0.5, 0.5, −0.5)", "least_direct_gap_eV": 4.49, "least_direct_gap_at": "zone-boundary point k = (0.5, 0.5, −0.5)", "band_gap_with_spin_orbit_eV": 4.35}, "measured": ["Measured on MgTi2O5 (Cmcm): band gap 3.6 eV (298 K).", "Measured on MgTi2O5 (pseudobrookite, Cmcm): band gap 3.4 eV.", "Measured on MgTi2O5 (alloy, Cmcm): band gap 3.4 eV."], "structure": {"cell": {"a": 10.004, "b": 5.124, "c": 7, "beta": 110.33}, "sites": [["Mg", "4a", 0, 0, 0], ["Ti", "8f", 0.1343, 0.4843, 0.2216], ["O", "4e", 0, 0.2171, 0.25], ["O", "8f", 0.0864, 0.3518, 0.9458], ["O", "8f", 0.1942, 0.173, 0.6638]], "relaxed_in": "r²SCAN", "starting_structure": "a calculated one from the Open Quantum Materials Database"}, "ground_state": {"method": "r²SCAN", "program": "dft", "energy_above_hull_meV_per_atom": 23, "band_gap_eV": 3.16, "magnetic_order": "none"}, "notes_on_the_results": {"notes": ["Spin–orbit coupling doesn't change the gap in r²SCAN on this structure, and so is taken not to change HSE06's.", "The remaining notes are on the crystal's structure and ground state.", "The crystal lies 23 meV per atom above another structure of this formula, one from the Materials Project in space group Cmcm."], "on_the_method": {"known_error": "In our tests on 35 oxides of early transition metals to which it gave over 4 eV, HSE06's gap was always wider than the measured one, mostly an edge of absorption, by 1.0 eV on average."}}, "run_times": {"this_property": ["HSE06 single point with band energies (16 atoms, 30 k-points, bands at 6 k-points): 14 s on 16 vCPUs (AMD EPYC).", "r²SCAN+SOC single point with band energies (16 atoms, 72 k-points, with a search for the band edges over many further k-points): 16 s on 16 vCPUs (AMD EPYC).", "Together these used 8.0 vCPU-minutes.", "Of these, the runs added for a study of the band edges with spin–orbit coupling (methods run: r²SCAN+SOC) used 4.3 vCPU-minutes.", "A calculation may also rest on runs that weren't added for it."]}}